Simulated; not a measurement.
{"formula": "Y6CoGa2", "space_group": "P-62m", "property": "magnetic ground state among collinear orders", "method": {"name": "r²SCAN", "program": "dft", "known_error": "On metals of V to Ni other than oxides and halides in our tests, it told rightly whether a magnet has a net moment or is an antiferromagnet in 82 of 96, made strong magnets' net moments 14% too large on average, and gave moments to 13 of 22 that have no magnetic order. Its competing phases and elements may have used any of our builds. Put on one zero, their energies agreed within 0.13 meV per atom in nine of ten, but about one magnetic run in fifty ended in another state."}, "notes": ["The moments are spins alone, and a site's is that within a sphere whose radius is about 0.4 of its atom's shortest bond.", "A label such as Y1 counts that element's sites, in the structure's order.", "The polarisation is averaged over about 0.1 eV.", "Moments that are too large can reverse the polarisation's sign, as they do in iron.", "r²SCAN puts the magnetic metals Cr, Fe and Co too low in energy beside many of their compounds, so one that has been made can seem unstable, most of all where that element is among its competing phases.", "In our tests r²SCAN made most magnetic metals' net moments too large, a few by over half. A weak moment can be several times too large, and even a large one may not be real."], "caution": "Some of these results are doubtful; see the notes after them.", "structure": {"cell": {"a": 8.356, "c": 3.83}, "sites": [["Y", "3f", 0.41, 0, 0], ["Y", "3g", 0.7593, 0, 0.5], ["Co", "1a", 0, 0, 0], ["Ga", "2d", "1/3", "2/3", 0.5]], "relaxed_in": "r²SCAN", "starting_structure": "a calculated one from the Alexandria database"}, "values": {"magnetic_order": "ferrimagnetic", "kind_of_order_is_decided_in_this_method": true, "net_moment_μB_per_formula_unit": 2.06, "magnetisation_T": 0.1, "site_moments_μB": {"Y1": 0.25, "Y2": 0.17, "Co": -1.04, "Ga": -0.08}, "spin_polarisation_at_fermi_level_percent": 46, "list_of_orders": [{"order": "parallel spins on Co", "energy_meV_per_magnetic_atom": 0}, {"order": "spins opposed in none of the Co–Co pairs at 3.87 Å and 1/3 at 8.31 Å", "energy_meV_per_magnetic_atom": 39}, {"order": "spins opposed in none of the Co–Co pairs at 3.87 Å and 2/3 at 8.31 Å", "energy_meV_per_magnetic_atom": 81}, {"order": "spins opposed in all of the Co–Co pairs at 3.87 Å and none at 8.31 Å", "energy_meV_per_magnetic_atom": 158}]}, "ground_state": {"method": "r²SCAN", "program": "dft", "energy_above_hull_meV_per_atom": 70}, "notes_on_the_results": {"notes": ["By their coarse meshes of k-points, the list's energies can be several meV off.", "The search of magnetic orders also led to another form, with space group Pmc2_1 and 25.87 Å³ per atom, which is 3 meV per atom lower. That form is ferrimagnetic, with moments of up to 1.22 μB within atomic spheres.", "The largest moments, on Co, are outweighed by an opposed spin that is spread over the other atoms and between them.", "This is the lowest state, but for one that is told of below, found from six collinear starts. The list's distances and energies, per Co, are from rougher runs with fewer k-points, on the structure relaxed from parallel spins. With the two compared states relaxed and with the full k-points, the best other state whose large spins aren't parallel lies 10.3 meV per Co higher. The best other state turns over less often than the simplest orders do, as with two layers up and two down, or unevenly, as with one spin in four. Against parallel spins, the lowest of the simplest lies at +72 meV per Co with the full k-points. The list leaves out further states, from +179 up.", "The best other state, which lay at +39 meV per Co in the rougher runs, has relaxed into a structure that differs from the ground state's by a strain of up to 0.6% and shifts of up to 0.27 Å. A start with parallel spins that is relaxed from there ends in another form, 3 meV per atom below the one whose results are given here. So the difference between the orders holds a change of structure, and isn't only a coupling of the spins."]}}